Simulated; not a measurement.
{"formula": "C10H4CuN5O2", "space_group": "P-1", "property": "Bader charges", "method": {"name": "r²SCAN+rVV10, with Bader's analysis of the density", "program": "our DFT code", "known_error": "In our tests on over 100 crystals, our DFT code's and VASP's mean charges of an element differed by 0.01 e in the median, and by about 0.3 e at most, in perchlorates, where our DFT code's match a calculation with all the electrons."}, "notes": ["Sites are numbered by element in the order of the structure's list, and are given only where an element's atoms differ by 0.05 e or more.", "A Bader charge is not an oxidation state: in a salt it's usually smaller, and in an alloy it also counts how the atoms share the space.", "Our own script averages the atoms' charges, and gives any maximum of the density on a bond between two like atoms of a non-metal or metalloid to those atoms.", "The remaining notes are on the crystal's structure and ground state.", "r²SCAN+rVV10 puts Cu's and Ag's filled d levels too high, so such a compound's gap is typically 0.6 to 1.1 eV too narrow, and can close."], "structure": {"cell": {"a": 7.241, "b": 8.039, "c": 8.977, "alpha": 86.83, "beta": 74.94, "gamma": 90.03}, "sites": [["Cu", "2i", 0.1663, 0.1861, 0.1487], ["C", "2i", 0.1428, 0.3293, 0.5976], ["C", "2i", 0.2115, 0.8145, 0.596], ["C", "2i", 0.2369, 0.1625, 0.8066], ["C", "2i", 0.2689, 0.5571, 0.051], ["C", "2i", 0.2814, 0.2294, 0.6554], ["C", "2i", 0.2911, 0.7319, 0.0071], ["C", "2i", 0.3397, 0.9474, 0.3489], ["C", "2i", 0.3687, 0.8344, 0.4652], ["C", "2i", 0.4278, 0.3593, 0.4157], ["C", "2i", 0.4553, 0.2404, 0.5438], ["O", "2i", 0.0271, 0.6527, 0.3409], ["O", "2i", 0.4493, 0.5893, 0.6968], ["N", "2i", 0.0757, 0.8124, 0.699], ["N", "2i", 0.194, 0.1191, 0.9371], ["N", "2i", 0.239, 0.4026, 0.4553], ["N", "2i", 0.2476, 0.418, 0.0906], ["N", "2i", 0.3085, 0.0442, 0.2578], ["H", "2i", 0.1755, 0.4871, 0.3951], ["H", "2i", 0.2119, 0.8016, 0.1034], ["H", "2i", 0.2348, 0.7591, 0.9071], ["H", "2i", 0.4423, 0.7677, -0.0233]], "relaxed_in": "r²SCAN+rVV10", "starting_structure": "a measured one from the Crystallography Open Database"}, "values": {"mean_charges_e": {"Cu": 0.94, "C": 0.73, "O": -1.21, "N": -1.35, "H": 0.22}, "charges_of_unlike_sites_e": {"C1": 1.5, "C2": 0.96, "C3": 0.91, "C4": 1.0, "C5": 0.13, "C6": 0.08, "C7": 0.93, "C8": 0.26, "C9": 1.56, "C10": 0.01, "N1": -1.35, "N2": -1.33, "N3": -1.34, "N4": -1.4, "N5": -1.34, "H1": 0.54, "H2": 0.12, "H3": 0.12, "H4": 0.1}, "mean_basin_volumes_Å3": {"Cu": 12.6, "C": 8.8, "O": 17.7, "N": 18.0, "H": 4.8}}, "ground_state": {"method": "r²SCAN+rVV10", "program": "our DFT code", "energy_above_hull_meV_per_atom": 298, "magnetic_order": "none"}, "notes_on_the_results": {"notes": ["The basins leave out 2% of the cell, where the density is under 0.001 electrons per bohr³.", "The remaining notes are on the crystal's structure and ground state.", "Its volume ends 6% smaller than in the measured structure from which it began. The calculation leaves out thermal and zero-point expansion."]}, "run_times": {"this_property": ["Our DFT code, r²SCAN+rVV10 single point with Bader charges (44 atoms, 80 k-points): 29 s on 16 vCPUs (AMD EPYC)."]}}